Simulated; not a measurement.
{"formula": "Pd5Si", "space_group": "Cm", "property": "electric field gradients and quadrupole couplings", "method": {"name": "r²SCAN", "program": "our DFT code", "known_error": "In our tests on 74 crystals, 83 quadrupole couplings of various elements lay typically 10% from the measured ones, and within 25% four times in five, though small ones can be far off."}, "notes": ["The gradients are for atoms at rest. Vzz is the tensor's principal value of largest size. A coupling is the size of eQVzz/h, for the isotope's tabulated quadrupole moment Q (Stone, IAEA, INDC(NDS)-0833, 2021). A site's number counts its element's sites in the structure's order."], "caution": "Some of these results are doubtful; see the notes after them.", "values": {"sites": {"Pd1": {"Vzz_1e21_V_per_m2": 4.86, "asymmetry": 0.33, "Vzz_axis": "towards a neighbouring Si", "isotope": "105Pd", "quadrupole_coupling_size_MHz": 77.6, "highest_NQR_line_MHz": 22.8}, "Pd2": {"Vzz_1e21_V_per_m2": -3.5, "asymmetry": 0.41, "Vzz_axis": "at 81° to its shortest bond (to Si)", "isotope": "105Pd", "quadrupole_coupling_size_MHz": 55.9, "highest_NQR_line_MHz": 16.3}, "Pd3": {"Vzz_1e21_V_per_m2": -2.73, "asymmetry": 0.96, "Vzz_axis": "at 78° to its shortest bond (to Si)", "isotope": "105Pd", "quadrupole_coupling_size_MHz": 43.6, "highest_NQR_line_MHz": 11.6}, "Pd4": {"Vzz_1e21_V_per_m2": 4.97, "asymmetry": 0.47, "Vzz_axis": "towards a neighbouring Si", "isotope": "105Pd", "quadrupole_coupling_size_MHz": 79.3, "highest_NQR_line_MHz": 22.9}, "Pd5": {"Vzz_1e21_V_per_m2": 5.29, "asymmetry": 0.01, "Vzz_axis": "along c (towards a neighbouring Si)", "isotope": "105Pd", "quadrupole_coupling_size_MHz": 84.4, "highest_NQR_line_MHz": 25.3}, "Si": {"Vzz_1e21_V_per_m2": -3.24, "asymmetry": 0.6}}}, "structure": {"cell": {"a": 8.92, "b": 4.21, "c": 5.393, "beta": 120.06}, "sites": [["Pd", "2a", 0, 0, 0], ["Pd", "2a", 0.0621, 0, 0.537], ["Pd", "2a", 0.3315, 0, 0.1029], ["Pd", "2a", 0.4029, 0, 0.6532], ["Pd", "2a", 0.6985, 0, 0.3325], ["Si", "2a", 0.6999, 0, 0.8006]], "relaxed_in": "r²SCAN", "starting_structure": "a calculated one from the Alexandria database"}, "ground_state": {"method": "r²SCAN", "program": "our DFT code", "energy_above_hull_meV_per_atom": 63, "magnetic_order": "none"}, "notes_on_the_results": {"notes": ["By Löwdin's projections, Pd1's d orbitals hold 9.34 electrons, and dxy + dx²−y² − (dxz + dyz)/2 − dz² is +0.10, with z along the axis of Vzz; Pd4's d orbitals hold 9.34 electrons, and dxy + dx²−y² − (dxz + dyz)/2 − dz² is +0.11, with z along the axis of Vzz; Pd5's d orbitals hold 9.37 electrons, and dxy + dx²−y² − (dxz + dyz)/2 − dz² is +0.08, with z along the axis of Vzz. These counts move charge from anions to cations, so they compare only between sites with like neighbours, and to about 0.03 electron. A positive imbalance makes Vzz more positive, but uneven p orbitals, which aren't counted, often outweigh it.", "The gradient at Pd1, Pd2, Pd3, Pd4 and Pd5 is what is left of large parts that cancel. In our repeats of gradients over 0.3 × 10²¹ V/m² that passed our other checks, our DFT code's and VASP's sizes differed by over a quarter at 3 of 36 sites of Pd and 12 of 55 of Pt.", "At Si, a coarser mesh of k-points may change the gradient by up to a quarter, or by 0.04 × 10²¹ V/m² where it is small.", "Where the asymmetry is near 1, Vzz's sign and axis say little.", "The remaining notes are on the crystal's structure and ground state.", "Another structure of this formula, one built by analogy with a form of Pd₅Ge, in space group C2/m, lies 54 meV per atom below the crystal."]}, "run_times": {"this_property": ["Our DFT code, r²SCAN single point with electric field gradients, 2 runs (6 atoms): 26 s (2,160 k-points) and 46 s (4,608 k-points) on 16 vCPUs (AMD EPYC).", "Our DFT code, r²SCAN single point (6 atoms, 1,080 k-points): 61 s on 4 vCPUs (AMD EPYC).", "Together these used 23 vCPU-minutes."]}}